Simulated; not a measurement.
{"formula": "SrBi2S4", "space_group": "Pnma", "property": "spin–orbit splittings at the band edges", "method": {"name": "r²SCAN with spin–orbit coupling", "program": "dft", "known_error": "In our tests on 11 semiconductors with no atom heavier than tellurium, r²SCAN's split-off energies were typically 5% under the measured ones (in Carrier and Wei, arXiv:cond-mat/0403409), while its gaps are usually too narrow, and its spin splittings have had only one test against measurement (Sakano et al., arXiv:1205.3005)."}, "notes": ["The bands, and so the gap, were made self-consistent with spin–orbit coupling, with no atom moved.", "The crystal has an inversion, which with time reversal keeps every level twofold, so no band's spins are split.", "The remaining notes are on the crystal's structure and ground state.", "Without spin–orbit coupling, the gap in r²SCAN+rVV10 of a compound of Pb, Bi or Po can be far wider than the real one, as it is in PbTe and Bi₂Te₃.", "With spin–orbit coupling a gap in r²SCAN+rVV10 is usually too narrow, so it needn't be nearer the real one than the gap without."], "structure": {"cell": {"a": 12.122, "b": 4.042, "c": 14.677}, "sites": [["Sr", "4c", 0.2433, 0.25, 0.1624], ["Bi", "4c", 0.0702, 0.25, 0.3882], ["Bi", "4c", 0.0784, 0.25, 0.8995], ["S", "4c", 0.0869, 0.25, 0.5828], ["S", "4c", 0.2892, 0.25, 0.816], ["S", "4c", 0.3646, 0.25, 0.5325], ["S", "4c", 0.4796, 0.25, 0.2838]], "relaxed_in": "r²SCAN+rVV10", "starting_structure": "a guess, made by putting other elements into another crystal's structure, and relaxing or resizing it with learned potentials"}, "values": {"r²SCAN_gap_without_the_coupling_eV": 1.87, "r²SCAN_gap_with_the_coupling_eV": 1.08, "valence_top_at": "Γ", "conduction_bottom_at": "Γ", "valence_spin_splitting_meV": 0, "valence_spin_splitting_coefficient_α_eV_Å": 0, "conduction_spin_splitting_meV": 0, "conduction_spin_splitting_coefficient_α_eV_Å": 0}, "ground_state": {"method": "r²SCAN+rVV10", "program": "dft", "energy_above_hull_meV_per_atom": 1, "magnetic_order": "none"}, "notes_on_the_results": {"notes": ["Without the coupling, neither edge is a threefold level that lies clear of the other bands, so no split-off energy is given.", "The remaining notes are on the crystal's structure and ground state.", "An estimate puts this formula's other structure higher. It rests on a stored DFT result in the DFT code's r²SCAN+D3, shifted by a fit to the scale of the DFT code's r²SCAN+rVV10. Only the shift depends on a structure that a learned potential relaxed."]}, "run_times": {"this_property": ["r²SCAN single point (28 atoms, 12 k-points): 20 s on 4 vCPUs (AMD EPYC).", "r²SCAN single point (28 atoms, 81 k-points): 17 s on 16 vCPUs (AMD EPYC).", "r²SCAN single point with band energies, 2 runs (28 atoms, 12 k-points): 15 s (bands at 19 k-points) and 23 s (bands at 45 k-points) on 16 vCPUs (AMD EPYC).", "r²SCAN+SOC single point with band energies (28 atoms, 12 k-points, with a search for the band edges over many further k-points): 57 s on 16 vCPUs (AMD EPYC).", "Together these used 31 vCPU-minutes."]}}